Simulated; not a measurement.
{"formula": "BiAuSeS", "space_group": "R3m", "property": "Seebeck coefficient against doping and temperature", "of": {"carriers": "holes"}, "method": {"name": "Boltzmann equation at a constant relaxation time, on HSE06's bands with spin–orbit coupling, as our own script fitted them to its levels and r²SCAN's", "program": "The DFT code and BoltzTraP2 26.3.1", "known_error": "In our tests on 16 doped crystals with gaps under 1 eV in r²SCAN, it missed 66 measured coefficients by 20 μV/K in the median, and nine in ten by under 70."}, "notes": ["BoltzTraP2 interpolated the bands from 447 k-points that symmetry leaves distinct, and misses further points near the edges by about 1 meV.", "Each mass is that of one parabolic band with as many holes and the same conductivity or Seebeck coefficient. Those are of the holes alone, and count the undoped crystal's own among them.", "The values without an axis are for grains of all orientations side by side.", "While one sign of carrier conducts, the coefficient depends on how the relaxation time changes with energy, and not on its length. The second set of values has scattering in proportion to the density of states, which in doped crystals missed measurements by more, nearly always falling short, and sometimes had the wrong sign.", "Doping only moves the Fermi level in the static crystal's bands, which is crude at 10²¹ per cm³. Phonon drag and polarons are left out, and whether the crystal can be so doped or so heated isn't calculated.", "The remaining notes are on the crystal's structure and ground state.", "Without spin–orbit coupling, the gap in r²SCAN+rVV10 of a compound of Pb, Bi or Po can be far wider than the real one, as it is in PbTe and Bi₂Te₃.", "With spin–orbit coupling a gap in r²SCAN+rVV10 is usually too narrow, so it needn't be nearer the real one than the gap without."], "caution": "Some of these results are doubtful; see the notes after them.", "structure": {"cell": {"a": 4.242, "c": 22.924}, "sites": [["Bi", "3a", 0, 0, 0], ["Au", "3a", 0, 0, 0.4933], ["Se", "3a", 0, 0, 0.5974], ["S", "3a", 0, 0, 0.3946]], "relaxed_in": "r²SCAN+rVV10", "starting_structure": "a calculated one from the Alexandria database"}, "values": {"net_doping_per_cm3": [1e+18, 1e+19, 1e+20, 1e+21], "seebeck_coefficient_microvolt_per_K": {"300 K": [640, 443, 253, 99], "600 K": [706, 538, 341, 156], "900 K": [22, 504, 381, 188]}, "seebeck_coefficient_with_scattering_by_density_of_states_microvolt_per_K": {"300 K": [565, 368, 184, 65], "600 K": [169, 475, 290, 129], "900 K": [-386, -126, 335, 175]}, "seebeck_coefficient_by_axis_microvolt_per_K": {"a": {"300 K": [636, 438, 247, 89], "600 K": [663, 525, 329, 143], "900 K": [-194, 414, 368, 176]}, "c": {"300 K": [645, 447, 259, 107], "600 K": [741, 548, 352, 165], "900 K": [557, 578, 391, 196]}}, "conductivity_over_relaxation_time_1e18_per_ohm_m_s": {"300 K": [0.038, 0.38, 3.7, 34], "600 K": [0.035, 0.34, 3.4, 32], "900 K": [0.17, 0.35, 3.2, 30]}, "conductivity_over_relaxation_time_by_axis_1e18_per_ohm_m_s": {"a": {"300 K": [0.027, 0.27, 2.7, 23], "600 K": [0.024, 0.23, 2.3, 20], "900 K": [0.18, 0.23, 2.0, 18]}, "c": {"300 K": [0.059, 0.59, 5.8, 57], "600 K": [0.057, 0.57, 5.7, 56], "900 K": [0.14, 0.57, 5.5, 54]}}, "undoped_seebeck_coefficient_microvolt_per_K": {"600 K": -208, "900 K": -114}, "undoped_seebeck_coefficient_with_scattering_by_density_of_states_microvolt_per_K": {"600 K": -573, "900 K": -376}, "undoped_seebeck_coefficient_by_axis_microvolt_per_K": {"a": {"600 K": -408, "900 K": -281}, "c": {"600 K": 535, "900 K": 483}}, "undoped_conductivity_over_relaxation_time_1e18_per_ohm_m_s": {"600 K": 0.011, "900 K": 0.18}, "undoped_conductivity_over_relaxation_time_by_axis_1e18_per_ohm_m_s": {"a": {"600 K": 0.012, "900 K": 0.21}, "c": {"600 K": 0.0067, "900 K": 0.12}}, "undoped_carriers_of_each_sign_per_cm3": {"600 K": 8.6e+16, "900 K": 1.7e+18}, "fermi_level_below_the_valence_band_top_eV": {"300 K": [-0.12, -0.06, 0.0, 0.1], "600 K": [-0.31, -0.19, -0.07, 0.08], "900 K": [-0.45, -0.34, -0.16, 0.05]}, "conductivity_mass_in_electron_masses": {"300 K": [0.75, 0.75, 0.76, 0.82], "600 K": [0.82, 0.82, 0.83, 0.88], "900 K": [0.89, 0.89, 0.89, 0.93]}, "seebeck_mass_in_electron_masses": {"300 K": [3.1, 3.1, 3.2, 3.5], "600 K": [3.3, 3.3, 3.3, 3.2], "900 K": [3.0, 3.0, 3.0, 2.9]}, "highest_power_factor_over_relaxation_time_1e10_W_per_m_K2_s": {"300 K": 35, "600 K": 78, "900 K": 110}, "doping_at_that_power_factor_per_cm3": {"300 K": 6e+20, "600 K": 9e+20, "900 K": 1e+21}, "seebeck_coefficient_at_that_power_factor_microvolt_per_K": {"300 K": 128, "600 K": 162, "900 K": 188}, "gap_of_these_bands_eV": 0.71}, "ground_state": {"method": "r²SCAN+rVV10", "program": "dft", "energy_above_hull_meV_per_atom": 126, "magnetic_order": "none"}, "notes_on_the_results": {"notes": ["The bands are r²SCAN's, corrected by a fit to HSE06's own levels at 53 k-points. Near the edges the fit misses a point that is left out of it by about 2 meV, on average.", "The bands have a gap of 0.71 eV, against a gap of 0.39 eV in r²SCAN with spin–orbit coupling.", "Within 0.3 eV of their top, the valence bands have maxima at a point near k = (0.28, 0.28, 1.5) (6 valleys, in one spin–orbit branch) and at a point near k = (0.27, 0.27, 1.5) (6 valleys, in one spin–orbit branch, 0.05 eV lower). Here k is in the reciprocal axes of the conventional cell. Valleys with a barrier of under 15 meV between them count as one. Where the coupling parts the spins, a valley that is named for a point may lie beside it.", "The undoped crystal's own electrons and holes change the coefficient by 10 μV/K or more up to 10¹⁸ per cm³ at 600 K and up to 10¹⁹ at 900 K, and the second set's often at heavier doping and lower temperature too. Those values hang on the gap, and on giving electrons and holes the same relaxation time.", "The undoped values hang on the gap, and the coefficient above all on the assumption that electrons and holes have the same relaxation time. At 600 K they hold only for a perfect crystal, since a real one's defects can outnumber so few carriers. At 300 K the gap is too wide for the sums to give them.", "The highest power factor is sought among the dopings of 10¹⁷ to 10²¹ per cm³ that give the coefficient the carriers' own sign, and leave the Fermi level within 0.5 eV of the gap. At 900 K it is still rising at one of those limits."]}, "run_times": {"this_property": ["r²SCAN single point, 2 runs (4 atoms): 6 s (81 k-points) and 12 s (392 k-points) on 4 vCPUs (AMD EPYC).", "r²SCAN single point with band energies, 3 runs (4 atoms, 242 k-points): from 9 s (bands at 19 k-points) to 18 s (bands at 151 k-points) on 4 vCPUs (AMD EPYC), summing to 41 s.", "r²SCAN+SOC single point with band energies, 5 runs (4 atoms, 196 k-points): from 11 s (bands at 9 k-points) to 54 s (bands at 48 k-points) on 4 vCPUs (Intel Xeon), summing to 2.5 min.", "r²SCAN+SOC single point with band energies, 3 runs (4 atoms, 196 k-points): from 22 s (bands at 130 k-points) to 29 s (bands at 182 k-points) on 16 vCPUs (Intel Xeon), summing to 75 s.", "Gaussian-process model of a hybrid's correction to the bands, 3 runs: 2 to 3 s each on 4 vCPUs (AMD EPYC), summing to 7 s.", "HSE06+SOC single point with band energies, 2 runs (4 atoms, 64 k-points, light settings): 99 s (bands at 19 k-points) and 2.3 min (bands at 24 k-points) on 16 vCPUs (Intel Xeon).", "BoltzTraP2, band interpolation and Boltzmann transport (4 atoms, 6 bands, 447 irreducible k-points): 24 s on 4 vCPUs (AMD EPYC).", "BoltzTraP2, band interpolation and search for valleys (4 atoms, 6 bands, 447 irreducible k-points): 21 s on 4 vCPUs (AMD EPYC).", "Together these used 1.7 vCPU-hours."]}}